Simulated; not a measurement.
{"formula": "RuV3S6", "space_group": "P6_322", "property": "Mössbauer parameters", "of": {"nucleus": "99Ru"}, "method": {"name": "r²SCAN", "program": "dft", "known_error": "In our tests its isomer shifts missed 11 measured ones by 0.06 mm/s on average, of a range of 1.9."}, "notes": ["The parameters are for atoms at rest. Velocities are for the γ ray of 89.4 keV. The coupling is eQVzz, for the excited level's tabulated quadrupole moment Q of +231 mb (Stone, IAEA, INDC(NDS)-0833, 2021).", "The hyperfine field rests on the calculated magnetic order, leaves out its orbital and dipolar parts, which can be as large, and isn't given as a value. In our tests on two oxides, with parallel spins, it was 0.9 and 2.9 times the measured one.", "The isomer shift is against Ru metal, from the density at the nucleus by a straight line that is fitted to the measured shifts of 11 sites. Four of those are complex ions, which we calculated in salts of our own choice. We haven't compared this nucleus's calculated couplings with measured ones.", "The gradients are those of the magnetic state, whose order, uneven filling of the orbitals or slight distortion can give a site a gradient or an asymmetry that the structure's symmetry forbids.", "The gradient at Ru depends on how its open d shell is filled, which spin–orbit coupling, left out here, can change. In our tests on four salts of Fe with nearly degenerate d orbitals, the splittings were mostly 1.6 to 3 times too large.", "The remaining notes are on the crystal's structure and ground state.", "Without a U, r²SCAN can turn an insulating sulfide or selenide with moments into a metal, as r²SCAN did GaV₄S₈ in our tests, though most such metals had no gap in HSE06 either.", "r²SCAN can give a metal moments that are too large, or that the real one lacks, and can choose the wrong order."], "caution": "The crystal's structure or ground state is in some doubt; see the notes after the results.", "structure": {"cell": {"a": 5.585, "c": 11.707}, "sites": [["Ru", "2c", "1/3", "2/3", 0.25], ["V", "2a", 0, 0, 0], ["V", "4f", "1/3", "2/3", 0.5018], ["S", "12i", 0.0028, 0.3355, 0.3757]], "relaxed_in": "r²SCAN", "starting_structure": "a guess, made by putting other elements into a known structure and scaling its cell"}, "values": {"sites": {"Ru": {"isomer_shift_mm_per_s": -0.59, "quadrupole_coupling_mm_per_s": 0.34, "Vzz_1e21_V_per_m2": 4.4, "asymmetry": 0, "Vzz_axis": "along c", "contact_hyperfine_field_T": null}}}, "ground_state": {"method": "r²SCAN", "program": "dft", "energy_above_hull_meV_per_atom": 118, "magnetic_order": "antiferromagnetic", "kind_of_order_is_decided_in_this_method": false}, "notes_on_the_results": {"notes": ["At Ru the calculation gives a contact hyperfine field of size 4.1 T.", "By Löwdin's projections, Ru's d orbitals hold 7.24 electrons, and dxy + dx²−y² − (dxz + dyz)/2 − dz² is +0.24, with z along the axis of Vzz. These counts move charge from anions to cations, so they compare only between sites with like neighbours, and to about 0.03 electron. A positive imbalance makes Vzz more positive, but uneven p orbitals, which aren't counted, often outweigh it.", "The remaining notes are on the crystal's structure and ground state.", "The magnetic order is undecided, since the lowest states are too close to rank with confidence.", "In its magnetic order, a distortion shifts atoms by up to 0.02 Å, which is averaged out in the structure that is given."]}, "run_times": {"this_property": ["r²SCAN single point with electric field gradients, 2 runs (20 atoms, spin-polarised): 2.4 min (375 k-points) and 5.3 min (864 k-points) on 16 vCPUs (Intel Xeon).", "r²SCAN single point (20 atoms, 500 k-points, spin-polarised): 3.9 min on 16 vCPUs (Intel Xeon).", "Together these used 3.1 vCPU-hours."]}}